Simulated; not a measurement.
{"property": "migration barrier of a dopant or an impurity", "host": "CdTe", "host_structure": "zinc-blende", "guest": "Cl", "defect": "interstitial Cl", "charge": 1, "unpaired_electrons": 0, "choice_of_charge": "A rough first look in r²SCAN tried the charges +1 and −1. This one was taken as the lowest of those over part of the gap. It needn't be the stable one at a given Fermi level.", "definition": "The highest point of the lowest path that was found on which the guest can travel without end in at least one direction, counted from the defect's lowest form (a form is a relaxed local minimum), at a fixed charge and spin. As for diffusion in equilibrium, the path needn't pass through that form, though a guest that starts there has to get out of it first. The guest may take a host atom's site while that atom stays beside it (within 3.3 Å for the lowest form, unless the path has a lower one, and about 4.7 Å on the way, or 0.3 Å more in the larger cell). It leaves out the energy to form the defect, and any trapping at others.", "method": "Plane-wave PAW DFT in our DFT code, on the host's r²SCAN lattice, with the supercell fixed and all atoms free. Forms were relaxed from many starts and joined by climbing-image elastic bands, in r²SCAN at 420 eV, in 64 sites with 2×2×2 k-points. The search then went on from its low forms and hops in 128 sites with one mean-value k-point. In all it took 62 relaxations and 42 bands in r²SCAN. r²SCAN's barrier is from single points on the deciding structures, at 520 eV with 2×2×2 k-points. HSE06's adds to each of those the change from r²SCAN to HSE06 in the 64-site cell, where both relaxed the forms and the bands. HSE06 had no search of its own. The barrier has no spin polarisation. Single points at 420 eV, with the searches' k-points, then tested the lowest form and the highest saddle against r²SCAN's triplet and, if that lay under 2.5 eV above, against a start with opposite spins. Warnings about magnetism can come from those. A charged cell has a uniform background, and no correction, which would nearly cancel in a barrier. There is no zero-point, thermal, spin–orbit or added dispersion term.", "known_errors": "Against measured barriers of interstitials, r²SCAN missed 13 in covalent semiconductors, mostly silicon, by 0.11 eV on average (at worst 0.75 too low); 5 of H, Li and He in TiO₂, SnO₂ and In₂O₃ by 0.42 eV on average (at worst 1.15 too low); and 10 loosely measured ones, most in nitrides, by 0.43 eV on average (at worst 1.15 too low). HSE06 did about as well. None was of a halogen or in HfO₂, ZrO₂ or Al₂O₃, and a measured barrier can include trapping or be along a harder direction. The search can miss a lower form or path. A second one, with other random starts and twice the effort, moved 3 of 97 barriers by over 0.1 eV. VASP, on the same structures, came within 0.02 eV of 18 r²SCAN barriers of closed-shell defects in hosts with a gap, on average, and 0.11 at worst.", "migration_barrier_eV": {"r2SCAN": 0.56, "HSE06": 0.66}, "r2SCAN_barrier_is_for_travel": "in all three dimensions", "directions": {"about": "These are r²SCAN's as relaxed, and those by extent count from form A. Directions and planes are in the conventional cell, and stand for their equivalents, which together may span more dimensions than one path does. All but the lowest had a lighter search, and so are upper bounds.", "r2SCAN_barriers_by_extent_of_travel_eV": {"in all three dimensions": 0.55}}, "path": {"about": "Structures and energies here are r²SCAN's as relaxed, before the final single points, and energies count from form A. A letter stands for all of a form's copies by symmetry, and a hop may be taken either way. Up to five of the lowest forms are listed, with those on the path. Other atoms than those named may lie well off their sites. A hop's end can differ from its form's energy, since with few k-points the copies do, and since nearly alike structures count as one form.", "forms": {"A": {"r2SCAN_energy_eV": 0.0, "is": "Cl between the sites, with a displaced Te atom 2.9 Å from it. Nearest to the guest are 1 Cd at 2.61 Å, 1 Te at 2.94 Å and 2 Cd at 2.96 to 3.00 Å."}, "B": {"r2SCAN_energy_eV": -0.08, "is": "Cl between the sites, with a displaced Te atom 2.9 Å from it. Nearest to the guest are 1 Cd at 2.58 Å, 1 Te at 2.90 Å and 2 Cd at 3.05 to 3.06 Å."}, "C": {"r2SCAN_energy_eV": 0.89, "is": "Cl between the sites. Nearest to the guest are 4 Cd at 2.72 to 2.76 Å."}}, "hops": [{"hop": 1, "between": ["B", "B"], "largest_moves": "Cl by 2.2 Å, Te by 1.4 Å and Te by 1.4 Å", "r2SCAN_energies_along_it_eV": [-0.01, 0.05, 0.16, 0.55, 0.17, 0.04, 0.01], "is_the_highest": true}, {"hop": 2, "between": ["B", "B"], "largest_moves": "Te by 2.9 Å and Cl by 2.1 Å", "r2SCAN_energies_along_it_eV": [0.08, 0.25, 0.53, 0.09, 0.07, 0.1, -0.01]}], "a_sequence_of_hops_that_repeats": [1, 2], "at_the_highest_saddle": "Nearest to the guest are 1 Cd at 2.55 Å and 2 Te at 2.72 to 2.75 Å."}, "r2SCAN_as_relaxed_by_sites_in_the_supercell_eV": {"64": 0.55, "128": 0.63, "64, for the larger cell's form and saddle": 0.55}, "structures": {"about": "The cells are the host's r²SCAN ones. The atoms are those within 4.5 Å of the guest, in Å from it, as r²SCAN relaxed them. The saddle needn't lie beside the lowest form.", "space_group": "F-43m (216)", "conventional_cell_ang": [[6.557, 0.0, 0.0], [0.0, 6.557, 0.0], [0.0, 0.0, 6.557]], "supercell_ang": [[0.0, 13.115, 13.115], [13.115, 0.0, 13.115], [13.115, 13.115, 0.0]], "lowest_form": ["Cl 0.00 0.00 0.00", "Cd -1.13 1.10 -2.09", "Te 2.06 -2.10 -0.11", "Cd 2.55 0.71 1.33", "Cd -0.71 -2.60 1.32", "Te -2.67 2.63 -0.33", "Te 0.82 2.38 2.88", "Te -2.39 -0.86 2.87", "Cd -0.84 4.06 1.31", "Cd -4.08 0.79 1.31", "Cd 2.38 -2.41 -2.82", "Te 0.80 2.44 -3.61", "Te -2.48 -0.84 -3.60"], "highest_saddle": ["Cl 0.00 0.00 0.00", "Cd -0.02 2.55 -0.03", "Te 1.92 -0.17 1.92", "Te -1.94 -0.16 -1.94", "Cd 0.01 -1.72 3.36", "Cd 3.37 -1.72 0.00", "Cd -3.39 -1.71 -0.05", "Cd -0.04 -1.71 -3.39", "Te 1.61 -3.21 -1.64", "Te -1.65 -3.22 1.61", "Te -1.81 3.45 1.76", "Te 1.77 3.46 -1.82"]}, "warnings_in_any_run_including_those_set_aside": {"cutoff_below_recommended": "The cutoff of 420 eV is below the recommended 500 eV.", "lost_moment": "An atom or the cell lost its initial magnetic moment.", "neb_end_point": "The last end point is roughly 0.011 eV above its minimum, with a residual force of 0.0854 eV/Å, so the barrier from this end point is underestimated."}, "run_times": ["a first look at one charge, with several r²SCAN relaxations side by side, in our DFT code (65 atoms): 2,530 s on 16 vCPUs (AMD EPYC).", "a stretch of the search, which is many r²SCAN relaxations and elastic bands, in our DFT code, 7 runs (65 to 129 atoms): 4,838 to 6,911 s each on 16 vCPUs (AMD EPYC).", "r²SCAN single point, in our DFT code, 2 runs (65 atoms): 116 to 133 s each on 16 vCPUs (AMD EPYC).", "r²SCAN single point, at the higher cutoff and on the finer mesh, in our DFT code, 4 runs (129 atoms): 363 to 393 s each on 16 vCPUs (AMD EPYC).", "relaxations in r²SCAN and then in HSE06, in our DFT code, 2 runs (65 atoms): 624 to 1,115 s each on 16 vCPUs (AMD EPYC).", "elastic bands in r²SCAN and then in HSE06, with their ends' relaxations, in our DFT code, 2 runs (65 atoms): 2,205 to 2,449 s each on 32 vCPUs (AMD EPYC).", "HSE06 single point, in our DFT code (65 atoms): 724 s on 16 vCPUs (AMD EPYC).", "r²SCAN single points that test a closed shell against spin-polarised states, in our DFT code (129 atoms): 816 s on 16 vCPUs (AMD EPYC).", "r²SCAN and HSE06 single points that test a closed shell against spin-polarised states, in our DFT code, 2 runs (65 atoms): 3,634 to 4,569 s each on 16 vCPUs (AMD EPYC).", "r²SCAN and HSE06 single points that test a closed shell against spin-polarised states, in our DFT code (65 atoms): 2,408 s on 32 vCPUs (AMD EPYC)."]}